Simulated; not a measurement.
{"formula": "Zr3Ti2Co3", "space_group": "Cmcm", "property": "electric field gradients and quadrupole couplings", "method": {"name": "r²SCAN", "program": "dft", "known_error": "In our tests on 74 crystals, none a known magnet or with a U, 83 quadrupole couplings lay typically 10% from the measured ones, but small ones can be far off, and in four salts with nearly degenerate d orbitals Fe's Mössbauer splittings were mostly 1.6 to 3 times too large."}, "notes": ["The gradients are for atoms at rest. Vzz is the tensor's principal value of largest size. A coupling is the size of eQVzz/h, for the isotope's tabulated quadrupole moment Q (Stone, IAEA, INDC(NDS)-0833, 2021). A site's number counts its element's sites in the structure's order.", "The gradients are those of the magnetic state, whose order, uneven filling of the orbitals or slight distortion can give a site a gradient or an asymmetry that the structure's symmetry forbids. Where it makes a site's atoms differ, the largest is given. An NQR line leaves out the hyperfine field of that order, which would split it.", "The remaining notes are on the crystal's structure and ground state.", "r²SCAN puts the magnetic metals Cr, Fe and Co too low in energy beside many of their compounds, so one that has been made can seem unstable, most of all where that element is among its competing phases.", "r²SCAN can give a metal moments that are too large, or that the real one lacks, and can choose the wrong order."], "caution": "Some of these results are doubtful; see the notes after them.", "structure": {"cell": {"a": 3.338, "b": 11.138, "c": 14.259}, "sites": [["Zr", "4c", 0, 0.157, 0.25], ["Zr", "8f", 0, 0.4539, 0.1284], ["Ti", "8f", 0, 0.2717, 0.5816], ["Co", "4c", 0, 0.8485, 0.25], ["Co", "8f", 0, 0.0985, 0.0342]], "relaxed_in": "r²SCAN", "starting_structure": "a calculated one from the Alexandria database"}, "values": {"sites": {"Zr1": {"Vzz_1e21_V_per_m2": -3.81, "asymmetry": 0.28, "isotope": "91Zr", "quadrupole_coupling_size_MHz": 16.2, "highest_NQR_line_MHz": 4.79}, "Zr2": {"Vzz_1e21_V_per_m2": 4.23, "asymmetry": 0.58, "isotope": "91Zr", "quadrupole_coupling_size_MHz": 18.0, "highest_NQR_line_MHz": 5.11}, "Ti": {"Vzz_1e21_V_per_m2": -1.17, "asymmetry": 0.33, "isotope": "49Ti", "quadrupole_coupling_size_MHz": 6.99, "highest_NQR_line_MHz": 1.48}, "Co1": {"Vzz_1e21_V_per_m2": 6.75, "asymmetry": 0.23, "Vzz_axis": "along a", "isotope": "59Co", "quadrupole_coupling_size_MHz": 68.5, "highest_NQR_line_MHz": 14.6}, "Co2": {"Vzz_1e21_V_per_m2": -5.0, "asymmetry": 0.33, "Vzz_axis": "at 66° to its shortest bond (to Ti)", "isotope": "59Co", "quadrupole_coupling_size_MHz": 50.8, "highest_NQR_line_MHz": 10.8}}}, "ground_state": {"method": "r²SCAN", "program": "dft", "energy_above_hull_meV_per_atom": 97, "magnetic_order": "antiferromagnetic"}, "notes_on_the_results": {"notes": ["By Löwdin's projections, Co1's d orbitals hold 7.84 electrons, and dxy + dx²−y² − (dxz + dyz)/2 − dz² is +0.07, with z along the axis of Vzz; Co2's d orbitals hold 7.95 electrons, and dxy + dx²−y² − (dxz + dyz)/2 − dz² is +0.03, with z along the axis of Vzz. These counts move charge from anions to cations, so they compare only between sites with like neighbours, and to about 0.03 electron. A positive imbalance makes Vzz more positive, but uneven p orbitals, which aren't counted, often outweigh it.", "At Zr1, Zr2 and Ti, a coarser mesh of k-points may change the gradient by up to a quarter, or by 0.04 × 10²¹ V/m² where it is small."]}, "run_times": {"this_property": ["r²SCAN single point with electric field gradients, 2 runs (16 atoms, spin-polarised): 3.5 min (384 k-points) and 13 min (900 k-points) on 16 vCPUs.", "r²SCAN single point (16 atoms, 384 k-points, spin-polarised): 4.0 min on 16 vCPUs (AMD EPYC).", "Together these used 5.5 vCPU-hours."]}}